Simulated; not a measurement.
{"formula": "YRhB4", "space_group": "Pbam", "property": "optical response and colour of a metal", "method": {"name": "r²SCAN", "program": "dft", "known_error": "In our tests on 21 metals, its reflectance near 633 nm missed the measured one by 4 percentage points in the median, but by 19 to 28 in copper, TiN and AuAl₂, and in an earlier test by 38 in VN."}, "notes": ["The spectrum is that of independent particles, without local fields or spin–orbit coupling. The free electrons' damping isn't calculated, but taken as 0.1 eV. The transitions between bands are smeared by 0.1 eV, and their lifetimes, which would smooth peaks and dips, are left out.", "A reflectance is a flat surface's at normal incidence, and the colour is that of its mirror reflection in daylight. They and ε are means over polarisations. The film is free-standing and has that mean ε, and the sunlight is AM1.5G. The sphere is far smaller than the wavelength, and a value for a range is a mean over photon energy.", "The lowest plasmon is taken as the first energy at which ε₁ rises through zero with an ε₂ under 2, or under 5 if that zero is sharp. The strongest peak of energy loss can lie far higher. Over 8 eV ε₁ often grazes zero, so the plasmon can be many eV wide, and another zero could have counted. Its energy hasn't been tested against measurement.", "The remaining notes are on the crystal's structure and ground state.", "A real form can lie above another if it is made at high pressure or temperature. DFT can also misrank two forms, as r²SCAN puts rutile above anatase, and hcp Co above bcc."], "values": {"unscreened_plasma_energy_of_free_electrons_eV": 2.79, "least_unscreened_plasma_energy_over_polarisations_eV": 2.26, "polarisation_of_plasmon_and_onset": "along b", "lowest_plasmon_eV": 20.4, "interband_onset_eV": null, "reflectance_percent": {"450 nm": 43, "550 nm": 41, "633 nm": 43, "650 nm": 43}, "permittivity_at_633_nm": {"ε1": 9.8, "ε2": 15}, "interband_ε2": {"0.5 eV": 29, "0.75 eV": 23, "1 eV": 18, "1.25 eV": 18, "1.5 eV": 15, "2 eV": 15, "3 eV": 14, "5 eV": 9.4}, "colour_CIELAB": {"L*": 71, "a*": 1, "b*": -1, "C*": 2}, "sunlight_absorbed_by_an_opaque_piece_percent": 54, "daylight_through_a_10_nm_film_percent": 30, "width_of_hyperbolic_range_eV": 0.0, "absorption_of_a_small_sphere_in_water_um2_per_um3": {"400 to 700 nm": 12, "700 to 1350 nm": 5.9}, "mean_interband_ε2_from_800_to_2500_nm": 20}, "structure": {"cell": {"a": 5.954, "b": 11.547, "c": 3.557}, "sites": [["Y", "4g", 0.131, 0.1489, 0], ["Rh", "4g", 0.142, 0.4057, 0], ["B", "4h", 0.0224, 0.6922, 0.5], ["B", "4h", 0.112, 0.5467, 0.5], ["B", "4h", 0.1368, 0.9692, 0.5], ["B", "4h", 0.2109, 0.8132, 0.5]], "relaxed_in": "r²SCAN", "starting_structure": "a calculated one from the Materials Project"}, "ground_state": {"method": "r²SCAN", "program": "dft", "energy_above_hull_meV_per_atom": 7, "magnetic_order": "none"}, "notes_on_the_results": {"notes": ["The free electrons' plasma energy is 2.79 eV (3.0 along a, 3.1 along b and 2.3 along c). The plasmon is given for light polarised along b, where the crystal conducts best. That polarisation's ε₁ first rises through zero at 0.80 eV, but with an ε₂ of 18 that is too damped to count as a plasmon. The lowest zero that is sharp, or has little loss, is the plasmon at 20.40 eV.", "For light polarised along b, the ε₂ of the transitions between bands is already over 1 at 0.3 eV, the lowest energy that is looked at, so no onset is given. A clear window, in which it stays under 1 just above the plasmon, is looked for only where the plasmon lies under 5 eV.", "At 633 nm, depending on the polarisation, it reflects 42% along a, 40% along b and 48% along c, a contrast of 8 points.", "The absorption of a small sphere of it in water has no strong, clear peak between 0.5 and 5 eV, but rises to 44 μm² per μm³ by 5 eV. The sphere's plasmon needs ε₁ near −3.5 and a small ε₂.", "From 5.94 eV to 8 eV, the highest that is looked at, ε₁ is negative for one polarisation and positive for another, and that is the widest of several such stretches. But to count as hyperbolic it has to be larger in size than ε₂ in both, and no such range is 0.05 eV wide. Within that stretch it comes nearest at 6.72 eV, where ε is 2.1 + 6.7i along a, 2.1 + 6.7i along b and −0.82 + 7.1i along c.", "The remaining notes are on the crystal's structure and ground state.", "The crystal lies 7 meV per atom above another structure of this formula, one built by analogy with a form of YNiB₄, in space group I4/mmm."]}, "run_times": {"this_property": ["r²SCAN single point with independent-particle optics (24 atoms, 240 k-points, 123 empty bands): 17 min on 16 vCPUs (AMD EPYC)."]}}